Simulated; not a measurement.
{"formula": "Cs2PoBr4Cl2", "space_group": "I4/mmm", "property": "refractive index and optical absorption", "method": {"name": "r²SCAN with spin–orbit coupling, by independent particles, with the shift that would give HSE06's gap without the coupling, and without excitons, local fields or phonons", "program": "dft", "known_error": "In our tests it missed 15 measured gaps of compounds of Tl, Pb or Bi by 0.4 eV on average, mostly too low, and eight refractive indices were 4% too high."}, "notes": ["Each transition is smeared by 0.1 eV, which limits how well an onset is placed.", "The remaining notes are on the crystal's structure and ground state.", "Nearly all the compounds of Po from which the hull is built are copies of like elements' compounds, so a missing competing phase is likelier than usual.", "Without spin–orbit coupling, the gap in r²SCAN+rVV10 of a compound of Pb, Bi or Po can be far wider than the real one, as it is in PbTe and Bi₂Te₃.", "With spin–orbit coupling a gap in r²SCAN+rVV10 is usually too narrow, so it needn't be nearer the real one than the gap without."], "structure": {"cell": {"a": 7.653, "c": 10.761}, "sites": [["Cs", "4d", 0, 0.5, 0.25], ["Po", "2a", 0, 0, 0], ["Br", "8h", 0.2554, 0.2554, 0], ["Cl", "4e", 0, 0, 0.2429]], "relaxed_in": "r²SCAN+rVV10", "starting_structure": "a guess, made by putting other elements into another crystal's structure, with its cell estimated from like compounds, by learned potentials and a fit to DFT's volumes"}, "values": {"refractive_index_at_long_wavelengths": 2.11, "electronic_permittivity": 4.44, "refractive_index_at_589_nm": 2.33, "refractive_index_at_589_nm_by_polarisation": {"across c": 2.42, "along c": 2.13}, "birefringence_at_long_wavelengths": 0.157, "birefringence_at_589_nm": 0.283, "abbe_number": null, "onset_of_direct_absorption_at_1_per_μm_eV": 2.71, "onset_above_band_gap_eV": 0.24, "onset_of_direct_absorption_at_10_per_μm_eV": 2.8, "direct_absorption_at_589_nm_per_μm": 0, "efficiency_of_an_ideal_solar_cell_0.5_μm_thick_by_direct_absorption_percent": 8.1}, "ground_state": {"method": "r²SCAN+rVV10", "program": "dft", "energy_above_hull_meV_per_atom": 4, "magnetic_order": "none"}, "notes_on_the_results": {"notes": ["Every transition is moved up by 0.44 eV, which without the coupling would make the least direct gap 3.65 eV, as in HSE06. The coupling narrows r²SCAN's least direct gap by 1.01 eV, to 2.20 eV, which the shift makes 2.64 eV. It narrows r²SCAN's band gap by 0.83 eV, and the same change turns the 3.30 eV in HSE06 into 2.47 eV.", "The polarisations' onsets lie close together: their spread, from where one reaches 1 per μm to where all do, is 0.05 eV.", "Up to 10 eV, the mean ε₂, smoothed by 0.1 eV, has peaks of 6.5 at 3.0 eV, 2.7 at 4.1 eV, 4.8 at 4.7 eV and 4.2 at 8.6 eV.", "The mean index rises by 0.3403 from 656 to 486 nm, for an Abbe number of 3.9, which doesn't count, since the crystal absorbs at or near those wavelengths.", "Sunlight (AM1.5G) offers 6.6 mA/cm² above the band gap of 2.47 eV, of which a film 500 nm thick on a mirror, with no reflection at its front, absorbs 4.1 by direct transitions. With only the radiative loss of a perfect absorber with that gap, a film's efficiency would be 8.1%.", "Without the coupling, by the same functional and shift, absorption would reach 1 per μm at 3.65 eV, which is 0.35 eV above its band gap of 3.30 eV; the index at 589 nm would be 2.16; the Abbe number would be 11.8; a film's efficiency would be 0.6%."]}, "run_times": {"this_property": ["r²SCAN single point, 2 runs (9 atoms): 4 s (3×3×3 k-mesh) and 14 s (5×5×5 k-mesh) on 4 vCPUs (Intel Xeon).", "r²SCAN single point with band energies, 2 runs (9 atoms, 3×3×3 k-mesh): 9 s (bands at 28 k-points) and 11 s (bands at 39 k-points) on 4 vCPUs (AMD EPYC).", "HSE06 single point with band energies (9 atoms, 3×3×3 k-mesh, bands at 4 k-points): 21 s on 16 vCPUs (Intel Xeon).", "r²SCAN+SOC single point with band energies (9 atoms, 3×3×3 k-mesh, with a search for the band edges over many further k-points): 1.9 min on 16 vCPUs (Intel Xeon).", "r²SCAN+SOC single point with independent-particle optics (9 atoms, 75 k-points, 4,800-point k-mesh for the optics, 110 empty bands): 21 min on 32 vCPUs (Intel Xeon).", "r²SCAN single point with independent-particle optics (9 atoms, 75 k-points, 4,800-point k-mesh for the optics, 55 empty bands): 2.7 min on 16 vCPUs (Intel Xeon).", "r²SCAN single point with independent-particle optics (9 atoms, 75 k-points, 55 empty bands, k·p interpolation between the k-points): 50 s on 4 vCPUs (AMD EPYC).", "Together these used 12 vCPU-hours."]}}